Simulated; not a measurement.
{"formula": "MgGeTe2", "space_group": "R-3m", "property": "point defect", "of": {"defect": "interstitial Ge"}, "method": {"name": "HSE06 supercell at one k-point, with the atoms held where r²SCAN+rVV10 left them after a search in PBEsol, and corrected for its size", "program": "VASP 6.6.1, with our DFT code for the band gap and the permittivities, and pydefect 0.10.1 for the correction"}, "notes": ["Charges from +4 to 0 were calculated, in a supercell of 48 atoms whose images lie 11.1 Å apart. There, at one mean-value k-point, away from Γ, VASP relaxed 20 defect structures with PBEsol, and then, with r²SCAN+rVV10, the best at each charge that the defect held. A relaxation stops, often at its first step in the second functional, once it is predicted to gain under 4 meV more in the first or 8 meV in the second, and that gain is counted. One that runs out of steps may have up to 50 meV left. The size correction (after Kumagai and Oba) uses a static permittivity of 61 to over 200 by axis.", "A shallow level's depth isn't the hybrid's own, since the model takes its mass and permittivity from the study in r²SCAN."], "caution": "Some of these results are doubtful; see the notes after them.", "structure": {"cell": {"a": 4.226, "c": 20.531}, "sites": [["Mg", "3a", 0, 0, 0], ["Ge", "3b", 0, 0, 0.5], ["Te", "6c", 0, 0, 0.2508]], "relaxed_in": "r²SCAN+rVV10", "starting_structure": "a calculated one from the Alexandria database"}, "values": {"host_band_gap_eV": 0.63, "stable_charges": [2, 1, 0], "further_charges_may_be_stable": true, "transition_levels": [{"charges": "+2/+1", "above_valence_band_eV": 0.63, "below_conduction_band_eV": 0.0, "kind": "shallow donor"}, {"charges": "+1/0", "above_valence_band_eV": 0.63, "below_conduction_band_eV": 0.0, "kind": "shallow donor"}]}, "ground_state": {"method": "r²SCAN+rVV10", "program": "our DFT code", "energy_above_hull_meV_per_atom": 80, "magnetic_order": "none"}, "notes_on_the_results": {"notes": ["VASP then ran HSE06 on two of the defect's structures and on the perfect cell, with the atoms held. Those are the states that were stable in r²SCAN or might become so, and the hybrid hasn't tested any other charge. The valence-band top is the perfect cell's highest level, moved by r²SCAN's step from its k-point to the true top, and the gap of 0.6 eV is HSE06's by our DFT code. These values leave out spin–orbit coupling, which narrows the ground state's gap by 0.07 eV.", "As the Fermi level rises through the gap, the defect's charge goes from +2 to +1, then 0. (+2/+1) is shallow: no deeper state of its electron was found, and a hydrogen-like model with a calculated band mass of 0.21 free-electron masses binds it by under 0.01 eV. (+1/0) is shallow: no deeper state of its electron was found, and a hydrogen-like model with a calculated band mass of 0.21 free-electron masses binds it by under 0.01 eV. No negative state was found to be stable in the gap.", "Counting from the valence-band top, the study from r²SCAN+rVV10's energies, in the same gap, has (+2/+1) shallow, under 0.01 eV from the conduction-band bottom by a hydrogen-like model; (+1/0) shallow, under 0.01 eV from the conduction-band bottom by a hydrogen-like model.", "At a charge of +2, it has 5 Te at 2.74 to 3.20 Å and 1 Mg at 2.99 Å, and one Mg atom has moved 2.7 Å away from it.", "In HSE06 some of the charge is in a band at a charge of +1, so that state is left out.", "No run was made at a negative charge, since the search stops where PBEsol shows no level of the defect's own for more electrons, so such a state isn't ruled out.", "These further numbers aren't settled. A state at a charge of +1 isn't counted, since some of the charge is in a band. If it is counted, then by HSE06's own states, at +2 and +1, (+2/+1) lies 0.11 eV inside the conduction band. The energy of so spread an electron depends on the cell. At its one k-point, the perfect crystal's lowest empty level lies 0.07 eV above the conduction-band bottom, and the electron gains up to 0.10 eV by exchange with itself.", "Only its likeliest places were calculated, so a lower one may have been missed. At a charge of +2 it has pushed one Mg so far that it may have taken that atom's site, and left that atom as the interstitial. The two may then cost less apart. Only the nearest neighbours are listed, so longer bonds may be left out.", "The remaining notes are on the crystal's structure and ground state.", "In r²SCAN+rVV10, a gap as narrow as this crystal's is often half the real one, or less."], "on_the_method": {"known_error": "This sort of defect wasn't checked systematically, but donors' levels deeper than 0.1 eV were 0.3 eV from measured ones on average, and anion vacancies' 0.5 eV."}}, "run_times": {"this_property": ["Our DFT code, r²SCAN single point, 2 runs (4 atoms): 5 s (108 k-points) and 5 s (392 k-points) on 4 vCPUs (AMD EPYC).", "Our DFT code, r²SCAN single point with band energies, 5 runs (4 atoms): from 5 s (242 k-points, bands at 19 k-points) to 9 s (242 k-points, bands at 150 k-points) on 4 vCPUs, summing to 33 s.", "Our DFT code, HSE06 single point with band energies (4 atoms, 196 k-points, bands at 7 k-points): 70 s on 16 vCPUs (Intel Xeon).", "Our DFT code, r²SCAN DFPT Γ-point phonons, permittivity and Born charges with their ground state (4 atoms, 196 k-points, 784-point k-mesh for the density and further k-points of its own for the field's response): 92 s on 4 vCPUs (Intel Xeon).", "Our DFT code, r²SCAN DFPT Γ-point phonons with their ground state (4 atoms, 500 k-points): 17 s on 16 vCPUs (Intel Xeon).", "pydefect, finite-size charge corrections, 20 runs: 2 to 4 s each on 4 vCPUs (AMD EPYC), summing to 50 s.", "Its runs, timed or not, include those on the perfect crystal, and the semilocal search for the defect's structures."]}}